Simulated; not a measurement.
{"formula": "Cu6Sn5", "space_group": "C2/c", "property": "the elastic constants, and the bulk, shear and Young's moduli", "method": {"name": "small strains, starting from the crystal as relaxed in optB88-vdW", "program": "VASP 6.6.1", "run_in": "optB88-vdW", "as_run": ["VASP strained the relaxed crystal, in optB88-vdW."], "in_general": "The cell is strained slightly along each independent direction, its atoms are relaxed, and the elastic constants are read from the stresses, in the ground state's own method and magnetic order. The moduli are Hill's means for a dense polycrystal at 0 K. They say how a perfect crystal gives at first, and nothing of when it yields or breaks. Our DFT code, VASP or ABINIT gives the forces and stresses, and our own scripts fit the constants to them. Outside our DFT code they also relax the atoms, and they correct VASP's stress for its cutoff."}, "notes": ["VASP strained the relaxed crystal, in optB88-vdW."], "structure": {"cell": {"a": 11.146, "b": 7.376, "c": 9.987, "beta": 98.67}, "sites": [["Cu", "4a", 0, 0, 0], ["Cu", "4e", 0, 0.161, 0.25], ["Cu", "8f", 0.1018, 0.4723, 0.2042], ["Cu", "8f", 0.1933, 0.006, 0.8907], ["Sn", "4e", 0, 0.7998, 0.25], ["Sn", "8f", 0.1078, 0.3376, 0.4717], ["Sn", "8f", 0.2131, 0.1537, 0.143]], "relaxed_in": "optB88-vdW", "starting_structure": "a measured one from the Crystallography Open Database"}, "values": {"bulk_modulus_in_GPa": 79, "shear_modulus_in_GPa": 32, "Young's_modulus_in_GPa": 86}, "notes_on_the_results": {"notes": ["Elastic constants in GPa (atoms relaxed under strains of about 2%, x along a and y in the plane of a and b): C₁₁ = 130, C₁₂ = 56.6, C₁₃ = 53.6, C₂₂ = 126, C₂₃ = 56.2, C₃₃ = 120, C₄₄ = 26.8, C₅₅ = 34.8, C₆₆ = 32.6, C₁₅ = −5.9, C₂₅ = 4.1, C₃₅ = −0.3, C₄₆ = −0.3.", "A polycrystal, by Hill's mean: bulk modulus 78.6 GPa, shear modulus 32.5 GPa, Young's modulus 85.6 GPa, Poisson's ratio 0.32."]}, "run_times": {"this_calculation": ["The learned potential PET-OMat, finite-difference Hessian to precondition DFT's relaxation, 8 runs (22 atoms): 12 to 16 s each on 4 vCPUs (AMD EPYC), summing to 1.9 min.", "VASP, optB88-vdW relaxation in a fixed cell for the elastic constants, 8 runs (22 atoms, 384 k-points): from 37 min (3 steps) to 5.4 h (7 steps) on 32 vCPUs (AMD EPYC), summing to 16 h.", "Together these used 501 vCPU-hours."]}}